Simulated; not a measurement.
{"property": "core-level binding energies and their shifts (XPS)", "surface": "α-cristobalite SiO₂(101) with 4.9 single silanols per nm²", "species": "What this step leaves on the surface.", "step": "First ligand exchange, on α-cristobalite SiO₂(101) with 4.9 single silanols per nm²: Zr(NEtMe)₄ binds at O–H and loses NEtMe as HNEtMe", "equation": "O–H* + Zr(NEtMe)₄ → O–Zr(NEtMe)₃* + HNEtMe", "notation": "A star marks what is bound to the surface. NEtMe is ethylmethylamido.", "molecules": ["Zr(NEtMe)₄, tetrakis(ethylmethylamido)zirconium (TEMAZ)", "HNEtMe, ethylmethylamine"], "structure_from": "r²SCAN+rVV10 in our DFT code relaxed it, after a search with a learned potential. In that functional the step's energy is -2.07 eV, where a negative one is downhill. That doesn't show that the step occurs, and the product may have lower forms.", "series": ["Core levels after a step on several surfaces: Zr(NEtMe)₄ binds at X–H and loses NEtMe as HNEtMe, changing the surface", "Core levels after a step on α-cristobalite SiO₂(101) with 4.9 single silanols per nm²: M(NEtMe)₄ binds at O–H and loses NEtMe as HNEtMe, changing the central atom M", "Core levels after a step on α-cristobalite SiO₂(101) with 4.9 single silanols per nm²: ZrL₄ binds at O–H and loses L as HL, changing the ligand L"], "slab": "The slab was cut from the bulk crystal, with two sheets of tetrahedra. Its lowest layers are held at the bulk's places, and their cut bonds are capped with H. Its top was annealed with the learned potential PET-MAD-S 1.6, and r²SCAN+rVV10 then chose among several forms. Here its cell has 64 O, 32 Si, 39 H, Zr, 9 C and 3 N in all, on 1.63 nm², which makes 0.61 of the added species per nm².", "definition": "A binding energy is the energy that takes one electron out of that atom's core shell, with the other electrons relaxed and the nuclei held, as in the main line of an X-ray photoelectron spectrum (XPS). It counts from the clean face's vacuum level, with the substrate's own lines held where they are on the clean face, as spectra are aligned in practice. A measured spectrum counts from the sample's Fermi level, and so lies several eV lower, so it's the distances between the lines here, the substrate's included, that compare with one. A shift is this line less the other, so that a positive one is a higher binding energy. Its initial-state part is the change in the depth of the shell's Kohn–Sham level without a hole, and its final-state part is the rest, which is negative where the hole is better screened. Satellites, multiplets and vibrations are left out.", "method": "Plane-wave PAW DFT in VASP 6.6.1, in r²SCAN, HSE06 and PBEsol, all on that one structure, with a cutoff of 450 eV, real-space projectors, Gaussian smearing of 0.05 eV, the Γ point, and the Coulomb kernel cut off across the vacuum. The PAW files are O, Si_GW, H, Zr_sv, C and N_GW. Each energy is the difference of two self-consistent total energies, with and without the hole (ΔSCF). The hole is spherical and has no spin, and the rest of the core is frozen. The runs have no spin. The electron leaves the slab. Our own classical correction turns the thin slab, with a hole in every cell, into a thick solid with one hole. It treats the hole as a charge in a layered dielectric (after Komsa and Pasquarello, Phys. Rev. Lett. 110, 095505, 2013), whose permittivity is the slab's own answer to a field in r²SCAN. With a hole the bands' fillings are held, with few or no empty bands, so VASP's warnings of too few bands and of their order are expected. The energy is minimised until a step gains under 3 meV, or for at most 16 steps (twice, if those still gain over 30), in PBEsol from the ground state's orbitals, and then in each other functional from the last one's. That aims at the state which grows out of the ground state, though where the hole pulls an empty level down, electrons can drift into it. Charges are Bader's, from critic2, and count the hole's own. They're only a rough guide to a shift, since a hole makes its atom's basin swell, and the border between two atoms of one element moves easily. So a species' gain of Bader electrons overstates what the hole draws from the slab, most of all where its atom is bonded to the surface. A bond here is a distance within about 0.4 Å of the sum of two covalent radii.", "scale": "The calculation gives only differences, so each functional is made to match one measured line of each element, which no shift depends on: Zr 3d5/2 at 178.8 eV from the Fermi level in zirconium (as given by the X-Ray Data Booklet), with HSE06 made to match r²SCAN on ZrCl4 gas instead; N 1s at 405.52 eV in NH3 gas (as given by Jana and Herbert, 2023); C 1s at 290.84 eV in CH4 gas (as given by Wang and Chong, 2025); O 1s at 539.9 eV in H2O gas (as given by Ozaki et al., 2016); Si 2p3/2 at 107.1 eV in SiH4 gas (our estimate from the 107.3 eV that Ozaki et al., 2016 give for Si 2p, which we take for the doublet's centre). ", "known_errors": "Our lab check was on OH, water and small molecules on oxides, half of them on TiO₂. r²SCAN missed 14 measured shifts between two lines of one element in one sample by 0.30 eV on average, or 11% of their mean size (HSE06 by 0.31 eV and PBEsol by 0.29 eV), and by 1.1 at most, and had the right sign in 14 of the 14 of 0.2 eV or more. It missed 4 distances between lines of unlike elements by 0.34 eV on average, or 0.16% (HSE06 by 0.26 eV and PBEsol by 0.53 eV), and by 0.5 at most. That met our own marks. It had no case like this one, with such a species on this sort of substrate, so these values' errors may be larger. A transition metal's own line in a compound is less sure: r²SCAN missed 6 measured shifts of Ti, Cr, Fe and Co between gases by 0.45 eV on average, or 18% (HSE06 by 0.30 eV). The scale of Zr is set in a metallic crystal, and carries over to other materials less well. On such scales r²SCAN's binding energies of gases were off from measurements by -0.1 to +0.1 eV for Sn, -1.2 to -0.3 eV for Ti, -1.1 to -0.3 eV for Cr, +0.3 to +0.4 eV for Fe and +0.2 to +0.9 eV for Co (at most 0.3%), and no other element was tested. A distance between such a line and another element's has that error too, and shifts between like compounds should be surer. On the molecules by which we chose the PAW files, r²SCAN's shifts differed on average from those of all-electron PySCF, whose whole core relaxes, by 0.05 eV for Zr (2%; 4 molecules; 0.05 eV in the final-state part alone), 0.04 eV for N (1%; 8 molecules; 0.02 eV in the final-state part alone), 0.05 eV for C (1%; 10 molecules; 0.03 eV in the final-state part alone), 0.03 eV for O (2%; 8 molecules; 0.05 eV in the final-state part alone) and 0.18 eV for Si (7%; 6 molecules; 0.11 eV in the final-state part alone). In tests on a few insulators and semiconductors, a line moved by 0.03 eV on average and 0.16 at most with the holes twice as far apart, at the same coverage (21 holes, in PBEsol); by 0.03 eV on average and 0.10 at most with a thicker slab (9 holes, in PBEsol); by 0.01 eV on average and 0.08 at most with a finer k-mesh (15 holes, in PBEsol); by 0.03 eV on average and 0.13 at most with a cutoff of 600 eV and exact projectors (9 holes, in r²SCAN). Between our thin slabs of one compound, the distance of the substrate's own lines from each other varies by up to about 0.4 eV (0.7 in SrTiO₃). No shift of a surface species from a free molecule was checked against measurements, and such a one also has the error of the face's vacuum level. The lines are for this coverage, and include the field of the species in the other cells. In three PBEsol tests outside metals, a quarter of the coverage moved a line by 0.14 to 0.37 eV, or 14 to 27% of the species' change to the vacuum level. A line also depends on its structure: bonds 0.02 Å shorter moved one molecule's Hf 4f by 0.22 eV.", "doubts_on_the_structure": ["Each line's atom is described by its bonds in the structure that was used."], "substrate": {"about": "Its own lines are of a hole on one atom near the clean slab's middle, which is only 4 Å under its outermost atoms, moved by their initial-state shifts to the mean of that element's atoms there.", "binding_energy_eV": {"Si 2p3/2": {"r²SCAN": 108.64, "HSE06": 108.69, "PBEsol": 108.4}, "O 1s": {"r²SCAN": 537.97, "HSE06": 537.95, "PBEsol": 537.94}}, "electronic_permittivity_in_the_slab's_middle_in_r²SCAN": 2.2, "change_of_the_vacuum_level_from_the_clean_face's_in_r²SCAN_eV": -0.47}, "lines": [{"line": "Zr 3d5/2", "atom": "Zr1", "which_is": "Zr in C9H24N3Zr, bonded to 3 N, and to 2 O of the surface", "atoms_like_it_with_itself": 1, "bond_lengths_ang": {"N": [2.05, 2.05, 2.14], "surface O": [2.01, 2.55]}, "height_over_the_clean_face's_outermost_heavy_atom_ang": 1.4, "binding_energy_eV": {"r²SCAN": 186.04, "HSE06": 186.05, "PBEsol": 185.73}, "shifts": [{"from": "free Zr(NEtMe)4's Zr bonded to 4 N", "eV": {"r²SCAN": 0.88, "HSE06": 0.9, "PBEsol": 0.86}, "initial-state_part_in_r²SCAN_eV": 1.27, "final-state_part_in_r²SCAN_eV": -0.39}], "in_r²SCAN": {"bader_charge_without_and_with_the_hole_e": [2.44, 2.39], "species'_gain_of_bader_electrons_with_the_hole": 0.21, "correction_for_the_hole's_images_already_included_eV": 2.25}}, {"line": "N 1s", "atom": "N2", "which_is": "N in C9H24N3Zr, bonded to 2 C and Zr", "atoms_like_it_with_itself": 3, "bond_lengths_ang": {"C": [1.45, 1.45], "Zr": [2.05]}, "height_over_the_clean_face's_outermost_heavy_atom_ang": 2.5, "binding_energy_eV": {"r²SCAN": 402.92, "HSE06": 402.97, "PBEsol": 403.11}, "shifts": [{"from": "free Zr(NEtMe)4's N bonded to 2 C and Zr", "eV": {"r²SCAN": 0.27, "HSE06": 0.3, "PBEsol": 0.28}, "initial-state_part_in_r²SCAN_eV": 0.72, "final-state_part_in_r²SCAN_eV": -0.45}], "in_r²SCAN": {"bader_charge_without_and_with_the_hole_e": [-1.3, -1.21], "species'_gain_of_bader_electrons_with_the_hole": 0.12, "range_of_the_like_atoms'_initial-state_shifts_from_this_one_eV": [-0.23, 0.06], "correction_for_the_hole's_images_already_included_eV": 2.28}}, {"line": "C 1s", "atom": "C3", "which_is": "C in C9H24N3Zr, bonded to 3 H and N", "atoms_like_it_with_itself": 2, "bond_lengths_ang": {"H": [1.09, 1.1, 1.1], "N": [1.45]}, "height_over_the_clean_face's_outermost_heavy_atom_ang": 3.9, "binding_energy_eV": {"r²SCAN": 290.66, "HSE06": 290.67, "PBEsol": 290.64}, "shifts": [{"from": "free Zr(NEtMe)4's C bonded to 3 H and N (the mean of 4 such atoms, at 290.77 eV in r²SCAN, which lie from 290.72 to 290.89)", "eV": {"r²SCAN": -0.11, "HSE06": -0.13, "PBEsol": -0.1}, "initial-state_part_in_r²SCAN_eV": 0.31, "final-state_part_in_r²SCAN_eV": -0.42}], "in_r²SCAN": {"bader_charge_without_and_with_the_hole_e": [0.42, -0.74], "species'_gain_of_bader_electrons_with_the_hole": 0.09, "correction_for_the_hole's_images_already_included_eV": 2.37}}, {"line": "C 1s", "atom": "C4", "which_is": "C in C9H24N3Zr, bonded to 3 H and N", "atoms_like_it_with_itself": 1, "bond_lengths_ang": {"H": [1.1, 1.1, 1.1], "N": [1.45]}, "height_over_the_clean_face's_outermost_heavy_atom_ang": 3.3, "binding_energy_eV": {"r²SCAN": 291.06, "HSE06": 291.07, "PBEsol": 291.03}, "shifts": [{"from": "free Zr(NEtMe)4's C bonded to 3 H and N (the mean of 4 such atoms, at 290.77 eV in r²SCAN, which lie from 290.72 to 290.89)", "eV": {"r²SCAN": 0.29, "HSE06": 0.28, "PBEsol": 0.29}, "initial-state_part_in_r²SCAN_eV": 0.69, "final-state_part_in_r²SCAN_eV": -0.4}], "in_r²SCAN": {"bader_charge_without_and_with_the_hole_e": [0.37, -0.76], "species'_gain_of_bader_electrons_with_the_hole": 0.1, "correction_for_the_hole's_images_already_included_eV": 2.33}}, {"line": "C 1s", "atom": "C5", "which_is": "C in C9H24N3Zr, bonded to 2 H, N and C", "atoms_like_it_with_itself": 3, "bond_lengths_ang": {"H": [1.1, 1.1], "N": [1.45], "C": [1.52]}, "height_over_the_clean_face's_outermost_heavy_atom_ang": 2.6, "binding_energy_eV": {"r²SCAN": 290.85, "HSE06": 290.87, "PBEsol": 290.86}, "shifts": [{"from": "free Zr(NEtMe)4's C bonded to 2 H, N and C", "eV": {"r²SCAN": 0.07, "HSE06": 0.05, "PBEsol": 0.06}, "initial-state_part_in_r²SCAN_eV": 0.57, "final-state_part_in_r²SCAN_eV": -0.5}], "in_r²SCAN": {"bader_charge_without_and_with_the_hole_e": [0.41, -0.73], "species'_gain_of_bader_electrons_with_the_hole": 0.08, "range_of_the_like_atoms'_initial-state_shifts_from_this_one_eV": [-0.18, 0.06], "correction_for_the_hole's_images_already_included_eV": 2.28}}, {"line": "C 1s", "atom": "C6", "which_is": "C in C9H24N3Zr, bonded to 3 H and C", "atoms_like_it_with_itself": 3, "bond_lengths_ang": {"H": [1.09, 1.09, 1.09], "C": [1.52]}, "height_over_the_clean_face's_outermost_heavy_atom_ang": 3.3, "binding_energy_eV": {"r²SCAN": 290.08, "HSE06": 290.08, "PBEsol": 290.07}, "shifts": [{"from": "free Zr(NEtMe)4's C bonded to 3 H and C", "eV": {"r²SCAN": -0.01, "HSE06": -0.02, "PBEsol": -0.02}, "initial-state_part_in_r²SCAN_eV": 0.48, "final-state_part_in_r²SCAN_eV": -0.49}], "in_r²SCAN": {"bader_charge_without_and_with_the_hole_e": [0.03, -1.13], "species'_gain_of_bader_electrons_with_the_hole": 0.08, "range_of_the_like_atoms'_initial-state_shifts_from_this_one_eV": [-0.23, 0.0], "correction_for_the_hole's_images_already_included_eV": 2.34}}, {"line": "O 1s", "atom": "O7", "which_is": "surface O bonded to H and Si, and to Zr of the species", "atoms_like_it_with_itself": 1, "bond_lengths_ang": {"H": [0.96], "Si": [1.65], "species Zr": [2.55]}, "height_over_the_clean_face's_outermost_heavy_atom_ang": 0.1, "binding_energy_eV": {"r²SCAN": 538.93, "HSE06": 538.94, "PBEsol": 538.82}, "shifts": [{"from": "the substrate's own line", "eV": {"r²SCAN": 0.96, "HSE06": 0.99, "PBEsol": 0.87}, "initial-state_part_in_r²SCAN_eV": 0.81, "final-state_part_in_r²SCAN_eV": 0.15}], "in_r²SCAN": {"bader_charge_without_and_with_the_hole_e": [-1.47, -0.89], "correction_for_the_hole's_images_already_included_eV": 2.12}}, {"line": "O 1s", "atom": "O8", "which_is": "surface O bonded to Si, and to Zr of the species", "atoms_like_it_with_itself": 1, "bond_lengths_ang": {"Si": [1.59], "species Zr": [2.01]}, "height_over_the_clean_face's_outermost_heavy_atom_ang": -0.4, "binding_energy_eV": {"r²SCAN": 536.19, "HSE06": 536.18, "PBEsol": 536.22}, "shifts": [{"from": "the substrate's own line", "eV": {"r²SCAN": -1.78, "HSE06": -1.77, "PBEsol": -1.72}, "initial-state_part_in_r²SCAN_eV": -1.01, "final-state_part_in_r²SCAN_eV": -0.77}], "in_r²SCAN": {"bader_charge_without_and_with_the_hole_e": [-1.5, -0.85], "correction_for_the_hole's_images_already_included_eV": 2.12}}], "agreement_of_the_functionals": {"shifts_whose_sign_they_agree_on": 6, "shifts_whose_sign_they_disagree_on": 0, "other_shifts_within_0.1_eV_of_zero_in_one_or_more": 2, "their_mean_span": "0.04 eV, or 7% of the shifts' mean size"}, "clean_face's_top_atoms'_binding_energies_in_r²SCAN_eV": ["O bonded to H and Si, 0.3 Å deep: 538.52", "O bonded to 2 Si, 1.3 Å deep: 538.13", "O bonded to 2 Si, 1.9 Å deep: 538.04", "O bonded to 2 Si, 2.9 Å deep: 537.98"], "structure": {"about": "In Å, with z along the outward normal. The atoms with lines are numbered, and the rest of the species and the slab's nearest atoms follow.", "cell_ang": [[12.857, 0.0, 0.0], [-2.052, 12.692, 0.0], [0.0, 0.0, 23.0]], "atoms": ["Zr1 0.00 0.00 0.00", "N2 1.11 -1.33 1.10", "C3 -1.88 -0.50 2.49", "C4 2.18 -0.82 1.92", "C5 0.91 -2.76 1.25", "C6 -0.77 3.51 1.93", "O7 2.19 -0.09 -1.31", "O8 -0.90 -0.49 -1.73", "C 0.29 2.43 1.75", "N 0.49 2.05 0.33", "C 1.58 2.84 -0.24", "H -1.74 3.14 1.60", "H -0.52 4.40 1.34", "H -0.84 3.81 2.98", "H 1.25 2.76 2.17", "H -0.01 1.55 2.33", "H 1.45 3.91 -0.02", "H 1.61 2.75 -1.32", "H 2.56 2.55 0.16", "C -3.95 -0.66 0.21", "C -2.94 0.44 0.52", "N -1.71 -0.04 1.13", "H -4.29 -1.17 1.11", "H -3.51 -1.40 -0.46", "H -4.84 -0.23 -0.28", "H -2.69 0.96 -0.41", "H -3.40 1.20 1.18", "H -0.92 -0.84 2.89", "H -2.58 -1.34 2.57", "H -2.26 0.30 3.14", "C -0.15 -3.28 0.30", "H -0.30 -4.35 0.42", "H 0.14 -3.09 -0.74", "H -1.11 -2.78 0.48", "H 1.86 -3.29 1.05", "H 0.64 -3.00 2.29", "H 3.15 -1.29 1.68", "H 2.00 -0.98 2.99", "H 2.31 0.26 1.77", "H 2.55 -0.95 -1.06", "Si -1.20 -1.12 -3.16", "Si 2.57 0.53 -2.79", "H -0.74 2.68 -0.63", "H -3.78 2.68 -1.32", "O 1.26 1.38 -3.17", "O -1.45 3.05 -1.26", "O -0.72 -0.06 -4.30", "O -0.38 -2.51 -3.33", "O 2.80 -0.65 -3.87", "O 3.85 1.49 -2.69", "O -2.75 -1.54 -3.41", "O 0.12 4.70 -2.68", "O 2.74 -3.63 -1.68", "O -5.28 -1.71 -2.70", "O -4.69 2.71 -1.66", "H 3.65 -3.64 -1.36", "O 2.65 4.84 -3.37", "O -1.56 -4.85 -2.69", "Si -0.50 -4.08 -3.65", "O -4.11 0.65 -3.24", "O 0.97 -4.69 -3.38", "Si -1.15 3.69 -2.70", "Si 0.05 1.36 -4.26"]}, "run_times": ["the ground state of a slab in VASP, in PBEsol and then r²SCAN and then HSE06, with its answer to a field (148 atoms): 2,923 s on 16 vCPUs (AMD EPYC).", "a core hole of a slab in VASP, in PBEsol and then r²SCAN and then HSE06, 8 runs (148 atoms): 815 to 1,244 s each on 16 vCPUs (AMD EPYC)."]}